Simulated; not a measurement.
{"formula": "Tl6ICl5", "space_group": "C2/m", "property": "effective masses", "method": {"name": "r²SCAN+rVV10 without spin–orbit coupling or phonons, as the bare bands' conductivity masses, averaged over each edge's carriers at 300 K", "program": "The DFT code and BoltzTraP2 26.3.1", "known_error": "Without spin–orbit coupling, masses in compounds of Tl, Pb, Bi, Po or At can be far off, and in our tests on two lead chalcogenides were about four times the measured ones or more."}, "notes": ["A carrier's mass is the harmonic mean over directions.", "The distance to the next band is the least at one k-point, among the states within 0.1 eV of the edge.", "Spin–orbit coupling on its heavy atoms can change the masses markedly.", "Coordinates of k are in the reciprocal axes of the conventional cell.", "The remaining notes are on the crystal's structure and ground state.", "Without spin–orbit coupling, the gap in r²SCAN+rVV10 of a halide of Tl or Pb is typically about 10% too narrow.", "With spin–orbit coupling a gap in r²SCAN+rVV10 is usually too narrow, so it needn't be nearer the real one than the gap without."], "caution": "Some of these results are doubtful; see the notes after them.", "values": {"electron_mass_mₑ": 0.35, "electron_masses_by_direction_mₑ": {"along [101]": 0.31, "along b": 0.35, "at 3° from [10−1]": 0.43}, "electron_density_of_states_mass_mₑ": 0.5, "effective_density_of_conduction_states_at_300_K_per_cm3": 8.8e+18, "conduction_bottom_at": "Γ", "distance_to_the_next_conduction_band_eV": 0.74, "hole_mass_mₑ": 0.48, "hole_masses_by_direction_mₑ": {"at 6° from [10−1]": 0.34, "at 8° from [101]": 0.61, "along b": 0.62}, "hole_density_of_states_mass_mₑ": 0.63, "effective_density_of_valence_states_at_300_K_per_cm3": 1.2e+19, "valence_top_at": "Γ", "distance_to_the_next_valence_band_eV": 0.52}, "structure": {"cell": {"a": 7.629, "b": 14.17, "c": 7.943, "beta": 111.82}, "sites": [["Tl", "4i", 0.2812, 0, 0.7545], ["Tl", "8j", 0.2302, 0.3236, 0.7318], ["I", "2a", 0, 0, 0], ["Cl", "2d", 0, 0.5, 0.5], ["Cl", "4g", 0, 0.3184, 0], ["Cl", "4h", 0, 0.1457, 0.5]], "relaxed_in": "r²SCAN+rVV10", "starting_structure": "a calculated one from the Alexandria database"}, "ground_state": {"method": "r²SCAN+rVV10", "program": "dft", "energy_above_hull_meV_per_atom": 42, "magnetic_order": "none"}, "notes_on_the_results": {"notes": ["With spin–orbit coupling the conduction bottom is at the zone-boundary point k = (0, 1, 0), so the electrons' masses may differ from these."]}, "run_times": {"this_property": ["r²SCAN+rVV10 single point with band energies, 6 runs (12 atoms, 3×3×3 k-mesh): from 8 s (bands at 162 k-points) to 30 s (bands at 320 k-points) on 16 vCPUs, summing to 1.9 min.", "BoltzTraP2, band interpolation and Boltzmann transport (12 atoms, 2 bands, 704 irreducible k-points): 17 s on 4 vCPUs (Intel Xeon).", "Together these used 32 vCPU-minutes."]}}